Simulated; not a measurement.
{"molecule": "Si(CH2tBu)Cl3", "what": "The cross section and rate for the ionisation of trichloro(neopentyl)silane by electrons, with its polarisability, in the gas", "formula": "C5H11Cl3Si", "ligands": {"CH2tBu": "neopentyl"}, "about": "Each species is calculated as one molecule in vacuum, in its lowest form found. Molecules are chosen to fill series, and some have never been made.", "series": ["The ions of M(CH2tBu)Cl3, in the gas", "The ions of SiCl3X, in the gas", "The ions of Si(CH2tBu)X3, in the gas"], "method": {"structure": "The lowest form found of the neutral, a singlet, from starts that the learned potential OrbMol-v2 proposed. It was relaxed in ωB97X-D3(BJ), in PySCF.", "cross_section": "The binary-encounter-Bethe (BEB) model of Kim and Rudd (Phys. Rev. A 50, 3954), a formula with no fitted constant, on the binding and kinetic energies of Hartree–Fock orbitals from PySCF 2.15.1. Those are in def2-TZVP. The level with the largest share (97%) of the orbital that ωB97X-D3(BJ)'s ion lacks is moved to ωB97M-V's vertical ionisation energy, as is any that lies above that, and the others keep Hartree–Fock's energies, which are often too deep. The rates depend strongly on those levels, so they're rougher than the peak. It's the total over all the ions that a collision gives, but leaves out excitation followed by autoionisation. Orbitals of like energies are listed together. Atoms beyond Ne have that basis uncontracted, and SBKJC core potentials, after Huo and Kim (Chem. Phys. Lett. 319, 576). Ionisation from those cores is left out.", "on_G₀W₀'s_levels": "The same sum, on ωB97X-D3(BJ)'s orbitals in that basis, with their binding energies from PySCF's G₀W₀ (density-fitted, by analytic continuation), and with no level moved. Each estimates a band of the photoelectron spectrum, without spin–orbit coupling, though beyond about 20 eV a real band often breaks up into satellites. Levels that DFT puts deeper than 40 eV only keep DFT's energies, and are marked so. A level's make-up is Löwdin's, in the free atoms' orbitals.", "dipole_and_polarisability": "ωB97M-V without its VV10 term, in PySCF, with all electrons in x2c-TZVPPall and diffuse functions. The polarisability is the electronic part alone, from the dipole in small static fields."}, "checks_against_measurements": ["On 13 measured peak cross sections of main-group molecules (etchants, CO2 and halides of Si, Ga, Ge and Sn), BEB on Hartree–Fock's levels is off by a mean of 1.54 Å² (20.6%), and it misses the limits that were set beforehand (20% in values, 50% in their differences, and 85% of those with the right sign). Its mean signed error is -9.8%, and its largest is 3.71 Å². Its differences between related molecules are 38% off, and 10 of the 11 that are clearly not zero have the right sign. On those 13, BEB on G₀W₀'s levels is off by 22.7%, and misses the limits too. On 7 more (alcohols, oxides of nitrogen and C2H2), which are too few to judge, the two are off by 12.5% and 20.6%, or 16.1% and 19.5% with a rough value for SiMe4.", "The rates, and the cross sections away from the peak, aren't checked.", "On 240 measured photoelectron bands up to 20 eV, of 50 small closed-shell molecules with no metal (matched in order), G₀W₀ is off by a mean of 0.24 eV (1.6%) and at most 1.0 eV, which passes the limit of 3% that was set beforehand. On 58 measured first bands of closed shells, many with heavy atoms, G₀W₀ is off by a mean of 0.15 eV (1.3%) and at most 0.5 eV, which passes the limit of 3% that was set beforehand. Radicals' aren't checked.", "On 16 measured polarisabilities (of hydrides, halides, three metallocenes and OsO4), ωB97M-V is off by a mean of 0.31 Å³ (3.6%), which passes the limit of 6% that was set beforehand, as do its trends. It had no case like this one, so this counts as unchecked."], "vertical_ionisation_energy_eV": {"ωB97M-V": 10.67, "PBE0-D3(BJ)": 10.28, "r²SCAN-D4": 9.98, "B2GP-PLYP-D3(BJ)": 10.58, "CCSD(T)": 10.81}, "Hartree–Fock_orbitals_[binding_eV,kinetic_eV,electrons]": [[11.8, 32.1, 2, "moved to the ionisation energy"], [12.4, 25.3, 2], [12.5, 28.9, 4], [13.0, 29.8, 4], [13.4, 27.4, 2], [13.5, 23.6, 2], [13.7, 26.2, 2], [14.3, 26.8, 6], [15.2, 24.3, 4], [15.4, 22.6, 2], [15.9, 23.3, 2], [16.6, 24.9, 2], [17.2, 24.5, 4], [18.8, 20.4, 2], [20.5, 32.9, 2], [25.7, 34.1, 6], [29.9, 14.9, 4], [30.4, 32.5, 2], [31.2, 14.1, 2], [305.6, 435.9, 10]], "BEB_cross_section_Å²": {"12 eV": 0.152, "15 eV": 1.88, "20 eV": 7.39, "30 eV": 15.6, "50 eV": 22.5, "70 eV": 24.0, "100 eV": 23.3, "200 eV": 18.3, "500 eV": 10.6, "1000 eV": 6.4}, "its_peak": {"eV": 74, "Å²": 24.0}, "BEB_rate_coefficient_for_Maxwellian_electrons_m³_per_s": {"kT = 2 eV": {"value": 2.7e-16, "with_the_methods'_highest_and_lowest_ionisation_energies": [2.6e-16, 3.1e-16]}, "kT = 3 eV": {"value": 3e-15, "with_the_methods'_highest_and_lowest_ionisation_energies": [3e-15, 3.3e-15]}, "kT = 5 eV": {"value": 2.5e-14, "with_the_methods'_highest_and_lowest_ionisation_energies": [2.5e-14, 2.6e-14]}, "kT = 10 eV": {"value": 1.5e-13, "with_the_methods'_highest_and_lowest_ionisation_energies": [1.5e-13, 1.5e-13]}}, "on_G₀W₀'s_levels": {"G₀W₀_levels_[binding_eV,kinetic_eV,electrons,make-up]": [[11.0, 32.8, 2, "53% C 2p, 33% Cl 3p"], [11.7, 25.7, 2, "97% Cl 3p"], [11.8, 29.3, 4, "62% Cl 3p, 29% C 2p"], [12.1, 30.6, 2, "45% C 2p, 39% Cl 3p"], [12.2, 30.1, 2, "43% Cl 3p, 41% C 2p"], [12.5, 28.3, 2, "44% Cl 3p, 37% C 2p"], [12.7, 25.1, 4, "72% Cl 3p"], [13.4, 27.3, 6, "44% C 2p, 30% H 1s"], [14.2, 24.9, 2, "39% Cl 3p, 34% C 2p"], [14.3, 24.5, 2, "48% C 2p, 24% H 1s"], [14.5, 22.7, 2, "67% Cl 3p"], [14.9, 23.3, 2, "36% Cl 3p, 34% C 2p"], [15.5, 25.3, 2, "59% C 2p, 21% H 1s"], [15.9, 24.8, 4, "62% C 2p, 24% H 1s"], [17.4, 22.3, 2, "38% Cl 3p"], [18.5, 32.0, 2, "36% C 2p, 22% C 2s"], [22.6, 34.8, 6, "47% C 2s, 29% H 1s"], [25.3, 15.1, 4, "84% Cl 3s"], [26.0, 33.6, 2, "61% C 2s"], [26.3, 13.3, 2, "67% Cl 3s"], [279.7, 435.5, 10, "99% C 1s", "DFT's"]], "BEB_cross_section_Å²": {"12 eV": 0.18, "15 eV": 2.93, "20 eV": 9.43, "30 eV": 18.6, "50 eV": 25.8, "70 eV": 27.1, "100 eV": 26.1, "200 eV": 20.2, "500 eV": 11.6, "1000 eV": 6.99}, "its_peak": {"eV": 70, "Å²": 27.1}, "BEB_rate_coefficient_for_Maxwellian_electrons_m³_per_s": {"kT = 2 eV": 3.9e-16, "kT = 3 eV": 4.1e-15, "kT = 5 eV": 3.2e-14, "kT = 10 eV": 1.8e-13}, "agreement": "Its first level, at 11.02 eV, is 3% above ωB97M-V's vertical ionisation energy. Its peak is 13% above that on Hartree–Fock's levels, and its rate at kT = 3 eV is 36% above theirs."}, "in_ωB97M-V": {"dipole_moment_D": 2.32, "mean_polarisability_Å³": 18.7}, "atoms_in_ωB97X-D3(BJ)_Å": "Si 0.000 0.000 0.000; C 0.599 -0.399 3.201; C 1.246 -1.444 2.282; C 0.413 -2.735 2.298; C 2.660 -1.763 2.797; C 1.379 -0.911 0.833; H 1.153 0.553 3.180; H 0.584 -0.761 4.242; H -0.443 -0.191 2.909; H 0.355 -3.137 3.322; H -0.614 -2.563 1.945; H 0.870 -3.507 1.658; H 3.282 -0.853 2.839; H 3.165 -2.491 2.143; H 2.617 -2.191 3.812; H 1.654 -1.737 0.154; H 2.216 -0.191 0.776; Cl 0.434 0.093 -1.992; Cl -1.842 -0.852 0.182; Cl -0.153 1.920 0.669", "run_times": ["ωB97X-D3(BJ) relaxations of a neutral species, with its vibrations, and its single points in four functionals and with spin–orbit coupling, and its ions at that structure, its Hartree–Fock orbitals and its dipole in small fields, in PySCF (20 atoms): 1,014 s on 8 vCPUs (AMD EPYC).", "ωB97X-D3(BJ) single points of a neutral and its cation, with the neutral's Hartree–Fock orbitals and G0W0 levels, in PySCF (20 atoms): 212 s on 8 vCPUs (Intel Xeon)."]}